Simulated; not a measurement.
{"formula": "C10H14N4O4S", "space_group": "Fdd2", "property": "band gap under pressure", "method": {"name": "r²SCAN+rVV10, from cells of slightly less and more volume with the shape and atoms relaxed, at 0 K", "program": "dft", "known_error": "In our tests of r²SCAN on nine mostly stiff crystals without moments, the gap's dE/d ln V was on average 1.0 eV from the measured one and its dE/dP 7 meV per GPa, though a soft crystal's error per GPa can be many times that."}, "notes": ["Its molecules, chains or layers are only weakly bound to one another, so the modulus, and any slope per GPa, is rough.", "The remaining notes are on the crystal's structure and ground state.", "In a crystal of molecules, the gap in r²SCAN+rVV10 was typically 35 to 45% narrower than by G₀W₀ in our tests."], "structure": {"cell": {"a": 12.583, "b": 16.471, "c": 11.981}, "sites": [["C", "16b", 0.0211, 0.1328, 0], ["C", "16b", 0.0757, 0.2224, 0.8549], ["C", "16b", 0.0792, 0.3482, 0.1387], ["C", "16b", 0.101, 0.0794, 0.9766], ["C", "16b", 0.0917, 0.4179, 0.0775], ["H", "16b", 0.0091, 0.336, 0.8277], ["H", "16b", 0.0374, 0.3766, 0.5649], ["H", "16b", 0.0142, 0.3074, 0.1189], ["H", "16b", 0.0567, 0.2615, 0.4554], ["H", "16b", 0.0402, 0.4322, 0.0079], ["H", "16b", 0.1079, 0.3057, 0.7352], ["H", "16b", 0.1079, 0.0243, 0.0249], ["O", "16b", 0.053, 0.062, 0.3547], ["O", "16b", 0.0812, 0.4595, 0.713], ["N", "16b", 0.0103, 0.2022, 0.9405], ["N", "16b", 0.0585, 0.2913, 0.7994], ["S", "8a", 0, 0, 0.2837]], "relaxed_in": "r²SCAN+rVV10", "starting_structure": "a measured one from the Crystallography Open Database"}, "values": {"gap_slope_with_pressure_meV_per_GPa": -67.6, "gap_slope_with_log_volume_eV": 1.29, "least_direct_gap_slope_with_log_volume_eV": 1.19, "hydrostatic_bulk_modulus_GPa": 19.0}, "ground_state": {"method": "r²SCAN+rVV10", "program": "dft", "energy_above_hull_meV_per_atom": 149, "band_gap_eV": 3.27, "magnetic_order": "none"}, "notes_on_the_results": {"notes": ["With 2% less and more volume (steps of 0.02 in ln V), and the shape and atoms relaxed, the pressure changes by +0.41 and −0.35 GPa, which is a bulk modulus of 19.0 GPa. Each 1% of volume changes a by 0.51%, b by 0.36% and c by 0.12%.", "The r²SCAN+rVV10 gap changes by −26 meV when squeezed and by +25 meV when stretched, so dE/d ln V is 1.29 eV and dE/dP is −67.6 meV per GPa.", "The least direct gap changes by −24 meV when squeezed and by +23 meV when stretched, so its dE/d ln V is 1.19 eV and its dE/dP is −62.7 meV per GPa."]}, "run_times": {"this_property": ["r²SCAN+rVV10 relaxation in a fixed cell, 8 runs (66 atoms, 75 k-points): from 21 s (2 steps) to 2.1 min (8 steps) on 16 vCPUs, summing to 7.5 min.", "r²SCAN+rVV10 single point with band energies, 3 runs (66 atoms, 16 k-points, bands at 22 k-points): 17 to 41 s each on 16 vCPUs (Intel Xeon), summing to 83 s.", "Together these used 2.4 vCPU-hours."]}}